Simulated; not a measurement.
{"property": "binding energies and charge levels of a defect pair", "host": "In₀.₅Ga₀.₅As, with In and Ga in alternate (001) planes (the real alloy is mostly random)", "formula": "InGaAs2", "space_group": "P-4m2", "defect": "Sn on a site of In next to Zn on a site of Ga", "symbol": "Sn_In–Zn_Ga", "method": "The defects' values and the gaps are calculated by DFT, and not measured. The main ones are the hybrid HSE06's, with r²SCAN's beside them where those were obtained. The program is the DFT code, a plane-wave PAW code, at 420 eV, with one mean-value k-point in each supercell. In every functional the cell is held at r²SCAN's lattice, and the host's sites and the distances between them are r²SCAN's. At each charge r²SCAN relaxed many starts in the small cell (sites, bonds made or broken, spins and random moves), and the best of those in the main cell. HSE06 then relaxed the best few at the charges that might be stable, with further starts where a carrier might settle on one atom. In the main cell the lowest states' energies add r²SCAN's change from that k-point to a 2×2×2 mesh. Charged cells have Kumagai and Oba's correction (Phys. Rev. B 89, 195205), by our own code, with the static permittivity. Band edges are the perfect crystal's in the same functional, a hybrid's from a coarse mesh plus r²SCAN's change to a fine one, and they aren't shifted to the measured gap. As a check of the size, r²SCAN's lowest structures were relaxed again in the large cell. There is no spin–orbit coupling, dispersion term or vibrational energy. Each run's spin is collinear and fixed. Open shells with no net spin were tried only on dangling bonds in a covalent crystal, or where some moments had turned over by themselves. Holes on separate anions were mostly tried only with parallel spins, so their net spin is undecided.", "known_error": "Against 60 measured levels of pairs, most of them in Si and none a deep one in an oxide, this method's HSE06 missed by 0.09 eV on average and by at most 0.42, so close levels or spins may be in the wrong order, and 14 of the 60 came out metastable or at or beyond a band's edge. Against 18 measured binding energies HSE06 missed by 0.21 eV on average and by at most 0.74, nearly always binding too strongly. Other functionals' values weren't checked against measurements. Levels in wide-gap oxides and nitrides are probably less sure, since they move with the share of exact exchange. The large cell moved about 95% of r²SCAN's levels and bindings by 0.09 eV or less, though it tends to move a layered host's further. Searching 61 defects again, with three times the random moves, found a lower state in HSE06 for 5 of them, by 0.2 to 0.5 eV, and at 7 of 183 stable charges.", "definitions": "The two parts are nearest neighbours of their kinds of site, and an interstitial lies beside its partner or on an atom beside it. A binding energy is the separate parts' energy less the pair's, so it's positive where they attract. At a fixed charge the parts share it in the cheapest way that their counted states allow, which may leave a hole (h⁺) or an electron (e⁻) to the crystal. At a given Fermi level each has its own stable charge, and electrons come and go at that level. A neutral defect is the lowest of its neutral state and its charged ones with their carriers given to the crystal, at the band's edge or self-trapped. Each charge has the lowest sites, shape and spin that were found for it, so a level may join states on unlike sites. Levels are thermodynamic. Stable charges, structures and unlabelled values are HSE06's. A level at or just beyond an edge is of a localised state, and may lie inside the real gap, above all where HSE06's is too narrow. Another functional's values are for the same charges, from its own valence band, and may lie outside its own gap. They're left out where no such state was obtained in it, or its lowest isn't counted. A state isn't counted if a carrier has over 30% of its weight spread on the far half of the atoms, so shallow, hydrogen-like levels are missing, and such a donor or acceptor shows as charged across the gap. Nor is one in which the host breaks down at an extreme charge, by joining its anions with more holes than the parts bring or by further atoms leaving their sites, though most that have a milder charge's shape do count, as do most pairs with v_O at +2. Such states weren't searched in full. A state's energy is its cell's less the perfect cell's, with its electrons exchanged at the valence band's top and no reservoir for its atoms. Its nearest atoms are in Å from its middle. An atom's moment is the spin in its share of the cell, which can be a neighbour's dangling bond's. A small v is a vacancy.", "notes_with_values_in_HSE06_unless_they_name_another_method": [], "band_gap_eV": {"HSE06": 0.63, "r2SCAN": 0.29}, "binding_energies": {"at_fixed_charge": [{"reaction": "Sn_In(+1) + Zn_Ga(-1) → Sn_In–Zn_Ga(0)", "binding_eV": {"HSE06": 0.28, "r2SCAN": 0.27, "r2SCAN_in_the_large_cell": 0.26}}], "by_fermi_level_in_HSE06": [{"fermi_level": "the valence band's top", "reaction": "Sn_In(+1) + Zn_Ga(-1) → Sn_In–Zn_Ga(0)", "binding_eV": {"HSE06": 0.28}}, {"fermi_level": "mid-gap", "reaction": "Sn_In(+1) + Zn_Ga(-1) → Sn_In–Zn_Ga(0)", "binding_eV": {"HSE06": 0.28}}, {"fermi_level": "the conduction band's bottom", "reaction": "Sn_In(+1) + Zn_Ga(-1) → Sn_In–Zn_Ga(0)", "binding_eV": {"HSE06": 0.28}}], "between_neutral_defects_in_HSE06": {"binding_eV": {"HSE06": 0.9}, "with_their_carriers_in_the_crystal": ["Sn_In(+1)", "Zn_Ga(-1)"]}}, "stable_charges_in_HSE06": [0], "charge_transition_levels": [], "parts_alone": {"Sn_In": {"stable_charges_in_HSE06": [1], "charge_transition_levels": []}, "Zn_Ga": {"stable_charges_in_HSE06": [-1], "charge_transition_levels": []}}, "states": [{"method": "HSE06, with r²SCAN's change to the finer mesh in its energy", "charge": 0, "stable_for_fermi_levels_eV": [0.0, 0.63], "net_spin_μB": 0, "structure": "One Sn lies on a 4-fold site of In, with 4 As at 2.60 to 2.63 Å. One Zn lies on a 4-fold site of Ga, with 4 As at 2.47 to 2.52 Å. Those two atoms are 4.17 Å apart.", "energy_eV": {"HSE06": 38.486}, "of_which_Kumagai_Oba_correction_eV": 0, "nearest_atoms": ["Sn -1.06 -1.02 -1.48", "Zn 1.06 1.02 1.48", "As 3.13 1.05 0.12", "As 1.03 -1.05 2.84", "As 1.02 3.11 2.82", "As -1.05 1.04 0.11", "As -3.13 -1.05 -3.08", "As -1.04 -3.12 0.10", "As 1.03 -1.04 -3.06"]}], "search": {"charges_tried": [-2, -1, 0, 1, 2], "r2SCAN_relaxations_in_the_small_cell": 223, "r2SCAN_relaxations_in_the_main_cell": 15, "HSE06_relaxations": 1}, "host_crystal": {"lattice": "relaxed in r²SCAN", "primitive_cell_Å": ["4.1527 0.0000 0.0000", "0.0000 4.1527 0.0000", "0.0000 0.0000 5.9236"], "atoms_Å": ["In 0.0000 0.0000 0.0000", "Ga 2.0764 2.0764 2.9618", "As 0.0000 2.0764 1.5987", "As 2.0764 0.0000 4.3249"], "static_permittivity_in_r2SCAN_xx_yy_zz": [13.7, 13.7, 13.3], "supercells": {"small": {"atoms": 64, "nearest_image_Å": 11.7}, "main": {"atoms": 216, "nearest_image_Å": 17.6, "matrix": [[3, -3, 0], [3, 3, 0], [0, 0, 3]], "k_point": [0.23, -0.23, -0.25]}, "large": {"atoms": 408, "nearest_image_Å": 24.2}}}, "run_times": ["search of many r²SCAN relaxations, four at a time, in the small cell, 9 runs (64 atoms): 1,261 to 2,488 s each on 16 vCPUs (AMD EPYC).", "r²SCAN relaxation, in the main cell, 16 runs: 7 to 19 s each on one H100.", "HSE06 band edges, in the primitive cell (4 atoms): 13 s on 32 vCPUs (AMD EPYC).", "r²SCAN band edges, in the primitive cell, 2 runs (4 atoms): 5 to 14 s each on 32 vCPUs (AMD EPYC).", "HSE06 relaxation, in the main cell, 2 runs: 20 s each on one H100.", "r²SCAN single point, in the main cell on 2×2×2 k-points, 5 runs: 11 to 13 s each on one H100.", "r²SCAN single point, in the main cell: 6 s on one H100.", "r²SCAN relaxation, in the large cell, 2 runs: 15 to 17 s each on one H100."]}